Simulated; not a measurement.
{"title": "The residual resistivity of Mo3Al (A15) with vacancies on sites of Mo, 3.1 for each 100 of all its sites, which is 4% of its Mo sites", "composition, at.%": {"Al": 25.8, "Mo": 74.2}, "the perfect crystal": "Mo3Al (A15), Pm-3n (223)", "series": ["The residual resistivity of Mo3Al (A15) with vacancies on sites of Mo", "The residual resistivity of Mo3Al (A15) with defects, about 3 for each 100 of all the crystal's sites", "The residual resistivity of aluminides with vacancies on sites of the other element, about 3 for each 100 of all the crystal's sites"], "method": "The Kubo–Greenwood formula, summed by our own script on the levels and velocities of plane-wave PAW DFT in VASP 6.6.1, in r²SCAN, PBEsol and LDA, all on structures that PBEsol relaxed at 400 eV on 2×2×2 k-points. Each method has one self-consistent run on each cell, on 8 other inequivalent k-points, at 400 eV, with a Gaussian smearing of 0.1 eV and the PBE PAW datasets Al and Mo. The runs have no spin, and no moments were tried. A periodic cell conducts perfectly by itself, so each one's conductivity, as a mean over directions, was summed with an added scattering rate η of 0.1 to 0.5 eV (a Lorentzian's half width), and fitted to 1/(ρ + aη) + cη. The result is the cells' mean ρ, and the extrapolation is our own. The atoms are at rest, so it leaves out phonons, as well as grain boundaries, surfaces, spin–orbit coupling and localisation beyond the cell.", "structures found by": "Three supercells of different shapes each had 48 Al and 144 Mo sites. In each, 6 random Mo atoms were taken out. Each cell was shaken and relaxed on the learned potential PET-MAD, and PBEsol then relaxed its atoms and its cell. The disorder is frozen in, and wasn't annealed. We didn't calculate whether the crystal would hold so much, or would hold it in this form, so a real film may instead have other defects, clusters or a second phase.", "our tests": "We compared about 680 of our results with about 3 defects for each 100 sites, in PBEsol, with the dilute limit by another method and program, which they needn't match exactly. In hosts with ample carriers, about 530 defects with no spin gave a median of 0.99 times that limit, with four fifths between 0.78 and 1.22 times, and all between 0.3 and 2.5. Another 70 weak scatterers, whose limit is under 5 µΩ·cm, gave 0.8 to 2.3 times, and 34 that were run with spin 0.2 to 1.9. In semimetals and other hosts with few carriers, 46 gave 0.1 to 3.3 times. That leaves out the cases that we call unresolved and ten whose guests lay in another place, and no larger amount was compared. The functionals share these errors, so their spread is no bound on them.", "lab check": "This method narrowly passed its lab check on crystals. r²SCAN (or PBEsol, for three with moments) was off by a factor of 1.32 on average, where our limit for passing is 1.35, against the measured residual resistivities of 21 crystals with 2 to 26% of vacancies or solutes. It gave 0.6 to 1.3 times the measured value, but 3.5 times for one nitride whose perfect crystal is unstable. It put in the right order all ten pairs that differ only in amount, and whose measured values differ by over 20%. None had interstitials or exchanged atoms, and none was of NiAl, TiN, Ru, Mo, Rh or Ir.", "results": {"r²SCAN": {"the residual resistivity, in µΩ·cm": 136, "the same from each cell alone, µΩ·cm": [119, 143, 145], "the same from η of 0.2 to 0.6 eV, µΩ·cm": 138, "the same for the perfect crystal, which should give zero, µΩ·cm": 5.1, "states at the Fermi level, per eV and atom": 0.42, "the perfect crystal's states there": 0.4}, "PBEsol": {"the residual resistivity, in µΩ·cm": 134, "the same from each cell alone, µΩ·cm": [119, 142, 142], "the same from η of 0.2 to 0.6 eV, µΩ·cm": 137, "the same for the perfect crystal, which should give zero, µΩ·cm": 6.0, "states at the Fermi level, per eV and atom": 0.45, "the perfect crystal's states there": 0.4}, "LDA": {"the residual resistivity, in µΩ·cm": 134, "the same from each cell alone, µΩ·cm": [119, 143, 142], "the same from η of 0.2 to 0.6 eV, µΩ·cm": 137, "the same for the perfect crystal, which should give zero, µΩ·cm": 6.0, "states at the Fermi level, per eV and atom": 0.45, "the perfect crystal's states there": 0.4}}, "the methods' range, as % of their mean": 1, "the resistivity over the number of defects for each 100 of all the sites, µΩ·cm": {"r²SCAN": 44, "PBEsol": 43, "LDA": 43}, "the relaxed cells, in PBEsol": {"density, g/cm³": 8.58, "the perfect crystal's density, g/cm³": 8.84, "swelling over the perfect crystal with as many sites, % by volume (unsure by 0.5 points or more)": -0.9, "the largest principal strain of any cell against the perfect crystal, at equal volumes, % (unsure by up to 2 points)": 0.2, "rms move of the atoms from their sites, Å": 0.05, "shortest and typical distance from an atom of the first element to the nearest of the second, Å": {"Al–Al": [4.04, 4.2], "Al–Mo": [2.63, 2.7], "Mo–Mo": [2.4, 2.45]}}, "the first cell": {"vectors, Å": [[-0.004, -9.778, -9.804], [-0.003, -9.778, 9.804], [-14.664, -0.006, -0.001]], "atoms, Å": [["Al", -9.79, -14.67, 0.01], ["Al", -7.34, -12.22, 2.45], ["Al", -9.85, -9.79, -4.97], ["Al", -7.34, -7.34, -2.45], ["Al", -9.78, -9.79, 0.0], ["Al", -7.35, -7.32, 2.45], ["Al", -9.79, -9.75, 4.9], ["Al", -7.34, -7.34, 7.35], ["Al", -9.78, -4.89, -4.89], ["Al", -7.33, -2.45, -2.45], ["Al", -9.78, -4.87, 0.01], ["Al", -7.36, -12.22, -7.35], ["Al", -9.85, -14.61, -4.9], ["Al", -7.34, -12.22, -2.45], ["Al", -9.86, -19.52, 0.03], ["Al", -7.33, -7.36, -7.35], ["Al", -4.89, -14.65, 0.0], ["Al", -2.45, -12.22, 2.44], ["Al", -4.9, -9.79, -4.92], ["Al", -2.43, -7.39, -2.41], ["Al", -4.83, -9.72, 0.0], ["Al", -2.45, -7.36, 2.39], ["Al", -4.89, -9.77, 4.91], ["Al", -2.45, -17.11, -2.45], ["Al", -4.89, -4.9, -4.9], ["Al", -2.45, -2.47, -2.44], ["Al", -4.86, -4.89, 0.01], ["Al", -2.43, -2.47, 2.44], ["Al", -4.89, -4.9, 4.89], ["Al", -2.45, -12.22, -2.44], ["Al", -4.89, -0.01, 0.01], ["Al", -2.37, -17.12, 2.4], ["Al", -0.02, -14.71, 0.07], ["Al", -12.23, -12.22, 2.45], ["Al", -14.65, -9.78, -4.92], ["Al", -12.23, -7.36, -2.47], ["Al", -0.06, -9.73, -0.01], ["Al", -12.29, -7.26, 2.45], ["Al", -14.66, -9.76, 4.91], ["Al", -12.24, -17.18, -2.38], ["Al", -14.66, -4.92, -4.89], ["Al", -12.22, -2.45, -2.45], ["Al", -14.61, -4.89, 0.06], ["Al", -12.21, -2.47, 2.45], ["Al", -14.6, -14.64, -4.9], ["Al", -12.22, -12.3, -2.5], ["Al", -14.63, -19.48, 0.05], ["Al", -12.19, -7.41, -7.39], ["Mo", -8.57, -14.68, 2.45], ["Mo", -6.12, -14.67, 2.45], ["Mo", -9.79, -12.23, 1.23], ["Mo", -9.79, -12.22, 3.68], ["Mo", -7.32, -10.99, 0.0], ["Mo", -7.34, -13.44, 0.0], ["Mo", -8.57, -9.78, -2.47], ["Mo", -6.11, -9.78, -2.45], ["Mo", -9.79, -7.36, -3.69], ["Mo", -9.79, -7.33, -1.23], ["Mo", -7.34, -6.12, -4.91], ["Mo", -7.35, -8.57, -4.9], ["Mo", -8.56, -9.77, 2.45], ["Mo", -6.11, -9.77, 2.44], ["Mo", -9.81, -7.33, 1.23], ["Mo", -9.8, -7.31, 3.68], ["Mo", -7.34, -6.11, 0.01], ["Mo", -7.34, -8.56, 0.0], ["Mo", -8.56, -9.78, 7.37], ["Mo", -6.11, -9.78, 7.36], ["Mo", -9.8, -7.31, 6.13], ["Mo", -9.76, -17.1, -1.22], ["Mo", -7.36, -6.1, 4.9], ["Mo", -7.33, -8.55, 4.9], ["Mo", -8.56, -4.89, -2.45], ["Mo", -6.11, -4.89, -2.44], ["Mo", -9.78, -12.22, 6.13], ["Mo", -9.77, -2.42, -1.22], ["Mo", -7.34, -11.0, 4.9], ["Mo", -7.33, -13.45, 4.9], ["Mo", -8.63, -4.88, 2.46], ["Mo", -6.11, -4.88, 2.44], ["Mo", -9.78, -2.42, 1.23], ["Mo", -9.8, -12.21, -6.13], ["Mo", -7.36, -1.22, 0.0], ["Mo", -7.34, -3.67, 0.01], ["Mo", -8.57, -14.67, -2.46], ["Mo", -6.12, -14.67, -2.45], ["Mo", -9.75, -12.18, -3.68], ["Mo", -9.8, -12.24, -1.23], ["Mo", -7.36, -11.0, -4.9], ["Mo", -7.35, -13.45, -4.91], ["Mo", -8.65, -9.78, -7.37], ["Mo", -6.16, -9.79, -7.36], ["Mo", -9.74, -17.08, 1.23], ["Mo", -9.77, -7.32, -6.13], ["Mo", -7.34, -15.89, 0.01], ["Mo", -7.35, -18.35, -0.01], ["Mo", -3.67, -14.68, 2.45], ["Mo", -1.22, -14.63, 2.48], ["Mo", -4.9, -12.2, 1.22], ["Mo", -4.89, -12.22, 3.68], ["Mo", -2.45, -10.92, 0.0], ["Mo", -2.44, -13.39, 0.0], ["Mo", -3.67, -9.81, -2.5], ["Mo", -1.22, -9.81, -2.5], ["Mo", -4.87, -7.35, -3.68], ["Mo", -4.91, -7.3, -1.23], ["Mo", -2.45, -6.13, -4.92], ["Mo", -2.44, -8.56, -4.94], ["Mo", -3.67, -9.8, 2.48], ["Mo", -1.22, -9.79, 2.48], ["Mo", -4.91, -7.3, 1.23], ["Mo", -4.88, -7.33, 3.67], ["Mo", -2.41, -6.18, -0.01], ["Mo", -3.66, -9.78, 7.36], ["Mo", -1.22, -9.79, 7.38], ["Mo", -4.89, -7.33, 6.13], ["Mo", -4.9, -17.11, -1.22], ["Mo", -2.42, -6.11, 4.9], ["Mo", -2.44, -8.55, 4.91], ["Mo", -3.66, -4.92, -2.46], ["Mo", -1.21, -4.92, -2.45], ["Mo", -4.89, -12.23, 6.13], ["Mo", -4.88, -2.46, -1.22], ["Mo", -2.44, -11.0, 4.91], ["Mo", -2.44, -13.45, 4.9], ["Mo", -3.61, -4.91, 2.46], ["Mo", -1.13, -4.89, 2.48], ["Mo", -4.88, -2.46, 1.23], ["Mo", -4.89, -12.23, -6.14], ["Mo", -2.41, -1.23, 0.01], ["Mo", -2.42, -3.73, 0.0], ["Mo", -3.67, -14.66, -2.45], ["Mo", -1.22, -14.66, -2.43], ["Mo", -4.89, -12.23, -3.68], ["Mo", -4.9, -12.2, -1.22], ["Mo", -2.43, -11.01, -4.92], ["Mo", -2.44, -13.46, -4.89], ["Mo", -3.65, -9.78, -7.36], ["Mo", -1.14, -9.8, -7.35], ["Mo", -4.89, -17.12, 1.23], ["Mo", -4.87, -7.34, -6.14], ["Mo", -2.48, -15.89, -0.03], ["Mo", -2.46, -18.34, -0.02], ["Mo", -13.44, -14.68, 2.49], ["Mo", -11.02, -14.69, 2.47], ["Mo", -14.66, -12.21, 1.22], ["Mo", -14.67, -12.23, 3.68], ["Mo", -12.24, -11.01, -0.02], ["Mo", -12.24, -13.51, 0.01], ["Mo", -13.44, -9.81, -2.45], ["Mo", -11.0, -9.81, -2.46], ["Mo", -14.67, -7.36, -3.74], ["Mo", -14.64, -7.3, -1.23], ["Mo", -12.21, -6.14, -4.93], ["Mo", -12.25, -8.62, -4.9], ["Mo", -13.44, -9.77, 2.44], ["Mo", -11.02, -9.75, 2.46], ["Mo", 0.0, -7.33, 1.22], ["Mo", -0.04, -7.32, 3.67], ["Mo", -12.19, -6.11, -0.04], ["Mo", -12.22, -8.56, 0.0], ["Mo", -13.45, -9.8, 7.36], ["Mo", -11.0, -9.8, 7.33], ["Mo", -14.67, -7.31, 6.18], ["Mo", -0.04, -17.06, -1.17], ["Mo", -12.19, -6.08, 4.95], ["Mo", -12.23, -8.49, 4.9], ["Mo", -13.45, -4.9, -2.45], ["Mo", -11.0, -4.89, -2.44], ["Mo", 0.0, -12.22, 6.13], ["Mo", -0.01, -2.43, -1.22], ["Mo", -12.23, -10.99, 4.91], ["Mo", -12.23, -13.45, 4.9], ["Mo", -11.07, -4.92, 2.43], ["Mo", 0.0, -2.43, 1.21], ["Mo", -0.03, -12.19, -6.14], ["Mo", -12.27, -1.17, -0.01], ["Mo", -12.2, -3.61, -0.02], ["Mo", -13.44, -14.72, -2.39], ["Mo", -11.02, -14.73, -2.41], ["Mo", -0.02, -12.21, -3.68], ["Mo", -14.64, -12.24, -1.22], ["Mo", -12.27, -11.13, -4.89], ["Mo", -13.35, -9.87, -7.31], ["Mo", -14.61, -7.35, -6.25], ["Mo", -12.22, -15.96, -0.01]]}, "run_times": ["relaxations with the learned potential PET-MAD, and not DFT, 4 runs (186 to 192 atoms): 24 to 2,584 s each on 4 vCPUs (AMD EPYC).", "PBEsol relaxation, in VASP, 4 runs (186 to 192 atoms): 812 to 2,317 s each on 32 vCPUs (AMD EPYC, Intel Xeon).", "r²SCAN single point with optical matrix elements, in VASP, 6 runs (186 to 192 atoms): 1,149 to 3,665 s each on 32 vCPUs (AMD EPYC, Intel Xeon).", "PBEsol single point with optical matrix elements, in VASP, 6 runs (186 to 192 atoms): 1,198 to 2,041 s each on 32 vCPUs (AMD EPYC, Intel Xeon).", "LDA single point with optical matrix elements, in VASP, 6 runs (186 to 192 atoms): 914 to 1,852 s each on 32 vCPUs (AMD EPYC, Intel Xeon)."]}